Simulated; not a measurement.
{"material": "amorphous SiO₂/largely crystalline HfO₂ with an oxide layer of 75% Pr and 25% P", "family": "dipole layers between amorphous silica and largely crystalline hafnia", "design": {"dopant": "Pr", "codopant": "P", "share": 25}, "added_cations_1e14_per_cm2": {"P": 1.81, "Pr": 5.44}, "method": "Learned potentials made this structure. NEP89 quenched the two films, and PET-MAD relaxed them, and then, with every mass set to 25 u, melted the middle of the stack at 5000 K, held it at 3200 K for 4.5 ps, cooled it to 1400 K in 9 ps and then to 100 K, and relaxed it. r²SCAN in our DFT code at 500 eV (PAW, Γ point, dipole correction) then relaxed it for up to 12 steps, towards 0.12 eV/Å. Atoms tagged 0 stayed where the potentials put them, and those tagged 2 moved as one body. The undoped stacks' and crystalline oxides' values were calculated beforehand in our DFT code, with the same PAW files. A threshold shift is the vacuum step of a blank, which is the same stack with a layer of HfO₂, less this stack's. The learned potential is poor for open 4f shells, so it melted La in place of Pr, and only the DFT relaxation tells the two apart. There Pr is trivalent, with its 4f electrons held in the core, so their levels are left out of the gap. In trials with P alone, no chain of bonds joined the silica to the hafnia in 3 of 16 cells. The shift of such a cell is that of two separate faces with the oxide between them, and not of a bonded gate stack.", "check_against_measurements": "This method missed its check: for six elements, differences between mean shifts were 0.32 V off, where 0.25 was allowed and predicting no change gives 0.44. That supports a large change's direction, and not its size. The other quantities are unchecked. No measured shift was compared for P. No measured shift was compared for Pr.", "limits": "There is no silicon channel, gate metal or fixed charge, and the layer was put at the interface by hand. The potentials have no explicit long-range electrostatics. PET-MAD's energies favour large dipoles more than r²SCAN's do, so it probably exaggerates differences between layers. The slab's free faces can set its gap. The melt's height is fixed by an assumed volume for each oxide, which the added thickness mostly repeats.", "note": "This is one small glass. Its step scatters from glass to glass by 0.6 to 1.2 V, depending on the layer, so only the mean of many is a prediction. A state's shares are as our DFT code divides it among the atoms, and another division would give other shares.", "caution": "Some of these results are doubtful; see the notes after them.", "zero_of_the_shifts": "The blank only adds HfO₂ to HfO₂, which should shift nothing, yet its vacuum step lies 0.26 ± 0.05 V from that of the stack with no layer, for an unknown cause. So the zero of these shifts is unsure by about that much, and those from the blank were mostly more negative than the measured ones.", "threshold_shift_of_all_cells_V": {"mean": -0.484, "standard_error": 0.085, "cells": 127, "mean_from_the_stack_with_no_layer": -0.223}, "r2SCAN": {"vacuum_step_hafnia_less_silica_eV": -1.045, "slab_gap_eV": 4.121, "highest_filled_state_shares": {"O": 0.95, "Si": 0.01, "Hf": 0.02, "Pr": 0.02, "P": 0.0}, "lowest_empty_state_shares": {"O": 0.4, "Si": 0.0, "Hf": 0.6, "Pr": 0.0, "P": 0.0}, "threshold_shift_V": 0.248, "largest_force_left_eV_per_angstrom": 0.115, "dopants": {"P": {"effective_coordination_number": 3.93, "oxygen_bond_angstrom": 1.543, "share_of_its_oxygens_on_Si": 0.0, "share_of_its_oxygens_on_Hf": 0.62}, "Pr": {"effective_coordination_number": 5.66, "oxygen_bond_angstrom": 2.424, "share_of_its_oxygens_on_Si": 0.21, "share_of_its_oxygens_on_Hf": 0.69}}, "Si_O_Si_bridges": 47, "oxygens_on_one_Si": 3, "O_O_bonds": 0}, "structure_from_the_learned_potentials": {"cell_angstrom": [10.5, 10.5, 30.0], "elements": "O Si O O Si O O O Si O O O Si Si O O Si O O Si Si Si O O O O O O O Si Si O O Si O Si Si O Si O O O O O O O Si O O Si O Si O Si O Si O O O Si O O O Si O O Si Si O O O O O O Hf O O Hf O Hf O Hf O O Hf O O O O O O Hf O O Hf Hf O O Hf O Hf O O O O O O Hf Hf Hf O Hf O Hf Hf O Hf O O O O Hf O O O Hf Hf O O Hf O O O Hf O O Hf O O O Hf O O O O O O O Pr O P O Pr P Pr Pr O Pr O O O Pr O O O O", "tags": "1110100111100111100000000110110111001101000010001111101001101001000010112221222212112121221121211111221121111122211211221122122112221211122212211111111111111111111111", "positions_angstrom": [[7.841, 8.77, 13.166], [8.642, 8.31, 11.817], [5.975, 6.189, 9.26], [5.727, 4.44, 7.503], [3.904, 8.129, 11.88], [9.86, 3.636, 6.103], [4.069, 10.345, 7.841], [7.617, 7.724, 10.65], [0.706, 1.565, 12.118], [6.867, 3.9, 9.894], [5.224, 8.121, 12.847], [3.89, 1.062, 5.499], [5.192, 7.603, 6.287], [6.153, 1.165, 11.107], [0.892, 4.765, 10.222], [3.184, 5.794, 9.32], [1.581, 6.083, 9.51], [2.062, 2.992, 5.852], [9.553, 6.292, 6.261], [6.739, 4.906, 8.66], [4.602, 10.347, 6.296], [10.162, 10.208, 6.729], [0.714, 2.523, 8.039], [4.682, 3.587, 5.415], [3.867, 2.398, 7.758], [0.444, 3.116, 12.44], [0.044, 0.52, 13.117], [0.279, 1.008, 5.931], [8.961, 2.389, 9.375], [8.442, 8.615, 9.535], [3.622, 2.554, 6.138], [1.284, 7.306, 10.555], [4.778, 1.553, 11.957], [6.3, 9.325, 13.053], [6.201, 0.14, 6.464], [4.479, 6.776, 9.131], [0.96, 7.245, 12.225], [0.5, 1.34, 10.518], [4.22, 1.172, 8.783], [3.126, 1.04, 9.951], [7.399, 4.626, 5.527], [4.439, 8.884, 5.589], [8.222, 4.952, 7.974], [5.248, 6.187, 5.492], [5.67, 1.247, 9.547], [1.017, 6.368, 7.968], [5.783, 4.693, 5.91], [9.318, 7.638, 8.596], [0.821, 5.604, 12.71], [0.166, 4.506, 11.673], [3.408, 9.702, 11.902], [3.4, 0.75, 11.502], [9.773, 7.254, 12.07], [8.778, 4.847, 6.427], [6.371, 10.169, 11.646], [7.301, 9.563, 6.966], [8.658, 9.953, 6.188], [2.33, 1.461, 12.442], [2.785, 7.174, 12.543], [10.303, 7.266, 7.352], [7.428, 2.074, 11.488], [10.142, 0.188, 8.283], [4.367, 7.405, 7.657], [8.163, 3.195, 10.536], [7.586, 9.566, 8.569], [0.325, 8.695, 6.698], [10.347, 1.604, 9.05], [0.586, 2.57, 6.423], [9.064, 4.297, 11.313], [6.732, 8.081, 6.564], [9.211, 9.456, 10.735], [4.326, 7.848, 10.343], [8.74, 9.384, 22.571], [5.241, 6.661, 22.77], [1.742, 8.135, 24.156], [3.387, 6.67, 16.93], [3.483, 1.739, 24.58], [10.488, 0.299, 23.05], [5.234, 4.132, 22.573], [10.488, 5.548, 23.057], [6.457, 8.159, 17.273], [5.243, 8.134, 24.16], [3.584, 5.302, 20.829], [4.108, 0.785, 16.69], [6.989, 0.297, 23.057], [4.682, 7.845, 19.301], [6.987, 1.737, 24.585], [2.388, 8.953, 15.575], [10.491, 9.43, 24.523], [1.739, 6.66, 22.768], [10.313, 8.094, 20.397], [8.667, 3.974, 20.408], [1.737, 1.411, 22.764], [6.937, 2.742, 20.693], [8.735, 2.884, 24.161], [1.641, 9.414, 20.386], [3.493, 10.09, 20.978], [5.441, 5.359, 18.699], [6.962, 1.357, 19.11], [2.02, 0.187, 18.852], [1.735, 2.883, 24.157], [6.994, 9.43, 24.533], [0.05, 5.342, 20.948], [1.983, 7.711, 19.282], [3.49, 6.991, 24.58], [8.546, 10.472, 18.82], [5.393, 2.726, 18.62], [5.335, 4.009, 20.377], [0.91, 10.051, 14.711], [3.438, 6.289, 18.878], [10.487, 1.736, 24.581], [3.489, 5.548, 23.055], [8.74, 6.661, 22.769], [3.617, 1.498, 18.486], [1.719, 3.901, 20.51], [8.738, 1.414, 22.768], [0.088, 6.486, 19.22], [7.165, 8.092, 20.214], [3.493, 9.433, 24.531], [10.492, 6.988, 24.584], [6.901, 5.262, 20.926], [8.769, 9.364, 20.468], [5.246, 9.382, 22.575], [5.239, 1.41, 22.771], [5.197, 0.104, 18.98], [8.742, 8.134, 24.158], [6.988, 5.546, 23.058], [0.059, 2.888, 20.165], [1.688, 5.142, 18.923], [3.488, 0.297, 23.054], [6.978, 4.179, 24.534], [1.745, 9.382, 22.57], [3.336, 2.746, 20.172], [5.235, 2.885, 24.159], [6.99, 0.068, 20.921], [10.495, 0.072, 20.887], [5.336, 9.296, 20.493], [8.729, 4.134, 22.576], [6.992, 6.987, 24.585], [1.735, 4.132, 22.574], [6.954, 6.809, 18.682], [10.48, 4.179, 24.53], [3.484, 4.182, 24.531], [5.563, 3.312, 15.127], [8.709, 5.577, 19.186], [1.826, 1.497, 15.208], [0.055, 6.181, 16.979], [2.124, 4.01, 15.337], [10.377, 1.429, 18.23], [7.125, 1.278, 17.011], [9.175, 6.853, 16.689], [10.126, 10.339, 16.13], [7.882, 9.769, 16.166], [1.489, 2.812, 16.011], [4.25, 8.972, 16.944], [6.916, 3.615, 16.745], [9.219, 7.689, 15.45], [1.852, 6.556, 15.175], [8.4, 2.835, 18.691], [10.498, 2.877, 16.31], [5.968, 10.148, 14.405], [4.353, 1.683, 14.605], [2.153, 2.586, 17.451], [9.018, 7.742, 17.998], [0.894, 8.289, 13.548], [7.961, 5.889, 16.737]]}, "structure_after_r2SCAN": {"cell_angstrom": [10.5, 10.5, 30.0], "elements": "O Si O O Si O O O Si O O O Si Si O O Si O O Si Si Si O O O O O O O Si Si O O Si O Si Si O Si O O O O O O O Si O O Si O Si O Si O Si O O O Si O O O Si O O Si Si O O O O O O Hf O O Hf O Hf O Hf O O Hf O O O O O O Hf O O Hf Hf O O Hf O Hf O O O O O O Hf Hf Hf O Hf O Hf Hf O Hf O O O O Hf O O O Hf Hf O O Hf O O O Hf O O Hf O O O Hf O O O O O O O Pr O P O Pr P Pr Pr O Pr O O O Pr O O O O", "tags": "1110100111100111100000000110110111001101000010001111101001101001000010112221222212112121221121211111221121111122211211221122122112221211122212211111111111111111111111", "positions_angstrom": [[7.911, 8.791, 13.132], [8.693, 8.282, 11.789], [5.976, 6.185, 9.261], [5.727, 4.44, 7.503], [3.984, 8.062, 11.856], [9.86, 3.636, 6.103], [4.069, 10.345, 7.841], [7.63, 7.728, 10.643], [0.716, 1.541, 12.104], [6.884, 3.907, 9.899], [5.34, 8.016, 12.771], [3.89, 1.062, 5.499], [5.192, 7.603, 6.287], [6.172, 1.129, 11.063], [0.899, 4.749, 10.178], [3.205, 5.771, 9.31], [1.603, 6.058, 9.479], [2.062, 2.992, 5.852], [9.553, 6.292, 6.261], [6.739, 4.906, 8.66], [4.602, 10.347, 6.296], [10.162, 10.208, 6.729], [0.714, 2.523, 8.039], [4.682, 3.587, 5.415], [3.867, 2.398, 7.758], [0.561, 3.11, 12.419], [0.015, 0.53, 13.101], [0.279, 1.008, 5.931], [8.948, 2.372, 9.35], [8.448, 8.618, 9.527], [3.622, 2.554, 6.138], [1.328, 7.302, 10.498], [4.79, 1.497, 11.91], [6.347, 9.274, 12.981], [6.201, 0.14, 6.464], [4.479, 6.776, 9.131], [0.962, 7.215, 12.124], [0.506, 1.348, 10.502], [4.22, 1.172, 8.783], [3.132, 0.976, 9.943], [7.399, 4.626, 5.527], [4.439, 8.884, 5.589], [8.222, 4.952, 7.974], [5.248, 6.187, 5.492], [5.683, 1.255, 9.512], [1.017, 6.368, 7.968], [5.783, 4.693, 5.91], [9.318, 7.638, 8.596], [0.879, 5.592, 12.646], [0.209, 4.474, 11.643], [3.482, 9.63, 11.933], [3.418, 0.66, 11.481], [9.783, 7.179, 12.01], [8.778, 4.847, 6.427], [6.393, 10.127, 11.582], [7.301, 9.563, 6.966], [8.658, 9.953, 6.188], [2.334, 1.335, 12.418], [2.918, 7.033, 12.469], [10.303, 7.266, 7.352], [7.432, 2.042, 11.464], [10.142, 0.188, 8.283], [4.367, 7.405, 7.657], [8.17, 3.174, 10.527], [7.586, 9.566, 8.569], [0.325, 8.695, 6.698], [10.347, 1.604, 9.05], [0.586, 2.57, 6.423], [9.105, 4.229, 11.321], [6.732, 8.081, 6.564], [9.257, 9.431, 10.718], [4.343, 7.884, 10.293], [9.129, 9.257, 22.097], [5.629, 6.534, 22.296], [2.13, 8.008, 23.682], [3.858, 6.636, 16.478], [3.871, 1.613, 24.106], [10.876, 0.172, 22.576], [5.622, 4.005, 22.1], [10.876, 5.421, 22.583], [6.907, 8.073, 16.826], [5.631, 8.008, 23.686], [3.976, 5.213, 20.354], [4.353, 0.74, 16.38], [7.377, 0.17, 22.583], [5.141, 7.704, 18.822], [7.375, 1.61, 24.111], [2.748, 8.88, 15.193], [10.879, 9.304, 24.049], [2.127, 6.534, 22.294], [10.707, 7.991, 19.922], [9.056, 3.857, 19.951], [2.126, 1.284, 22.29], [7.316, 2.633, 20.255], [9.123, 2.757, 23.687], [2.011, 9.284, 19.936], [3.891, 10.017, 20.48], [5.867, 5.203, 18.194], [7.332, 1.254, 18.647], [2.322, 0.064, 18.437], [2.124, 2.756, 23.683], [7.382, 9.304, 24.059], [0.477, 5.257, 20.477], [2.407, 7.6, 18.853], [3.879, 6.864, 24.106], [8.886, 10.335, 18.335], [5.738, 2.591, 18.217], [5.711, 3.888, 19.927], [1.261, 10.04, 14.494], [3.854, 6.2, 18.395], [10.876, 1.609, 24.107], [3.877, 5.421, 22.581], [9.128, 6.535, 22.295], [3.961, 1.324, 18.206], [2.113, 3.818, 20.022], [9.126, 1.287, 22.294], [0.488, 6.383, 18.751], [7.558, 7.981, 19.776], [3.881, 9.306, 24.057], [10.88, 6.862, 24.11], [7.274, 5.165, 20.458], [9.15, 9.242, 19.997], [5.634, 9.255, 22.101], [5.627, 1.283, 22.297], [5.6, -0.056, 18.501], [9.13, 8.008, 23.684], [7.376, 5.42, 22.584], [0.449, 2.794, 19.764], [2.093, 5.064, 18.427], [3.876, 0.17, 22.58], [7.367, 4.052, 24.06], [2.133, 9.255, 22.096], [3.745, 2.648, 19.832], [5.623, 2.758, 23.685], [7.374, -0.046, 20.456], [10.851, -0.037, 20.409], [5.744, 9.167, 20.028], [9.118, 4.007, 22.102], [7.381, 6.86, 24.111], [2.124, 4.005, 22.1], [7.334, 6.698, 18.247], [10.869, 4.052, 24.057], [3.872, 4.055, 24.058], [5.832, 3.446, 14.76], [9.11, 5.462, 18.753], [2.103, 1.476, 15.015], [0.432, 6.107, 16.486], [2.583, 3.929, 15.117], [10.738, 1.298, 17.876], [7.467, 1.233, 16.565], [9.53, 6.755, 16.248], [10.547, 10.208, 15.959], [8.283, 9.691, 15.81], [1.843, 2.805, 15.822], [4.734, 8.938, 16.432], [7.198, 3.593, 16.412], [9.511, 7.617, 15.038], [2.273, 6.482, 14.838], [8.788, 2.703, 18.276], [10.86, 2.938, 16.091], [5.984, 10.058, 14.338], [4.54, 1.805, 14.408], [2.492, 2.533, 17.254], [9.411, 7.619, 17.574], [1.035, 8.358, 13.285], [8.345, 5.763, 16.325]]}, "notes_on_the_results": {"known_limit": "Where our DFT code holds a lanthanide's 4f shell in the core, it uses pslibrary's PAW files with an added f projector. That projector was set by agreement with VASP, so a repeat in VASP isn't wholly independent. "}, "run_times": ["melt and quench of 2 cells with the learned potential PET-MAD, 64 runs (166 atoms): 2,110 to 5,185 s each on 4 vCPUs (AMD EPYC, Intel Xeon).", "r²SCAN relaxation in our DFT code, 127 runs (166 atoms): 153 to 1,042 s each on 16 vCPUs (AMD EPYC, Intel Xeon).", "HSE06 single point in our DFT code, 4 runs (166 atoms): 473 to 722 s each on 16 vCPUs (AMD EPYC)."]}